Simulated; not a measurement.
{"formula": "Sr6N3H2Br", "space_group": "P-3m1", "property": "Bader charges", "method": {"name": "r²SCAN, with Bader's analysis of the density", "program": "our DFT code", "known_error": "In our tests on over 100 crystals, our DFT code's and VASP's mean charges of an element differed by 0.01 e in the median, and by about 0.3 e at most, in perchlorates, where our DFT code's match a calculation with all the electrons."}, "notes": ["A Bader charge is not an oxidation state: in a salt it's usually smaller, and in an alloy it also counts how the atoms share the space.", "Our own script averages the atoms' charges, and gives any maximum of the density on a bond between two like atoms of a non-metal or metalloid to those atoms.", "The remaining notes are on the crystal's structure and ground state.", "The gap in r²SCAN is typically 20 to 30% too narrow, by our tests."], "values": {"mean_charges_e": {"Sr": 1.41, "N": -2.0, "H": -0.8, "Br": -0.84}, "mean_basin_volumes_Å3": {"Sr": 19.9, "N": 22.2, "H": 17.5, "Br": 35.3}}, "structure": {"cell": {"a": 3.852, "c": 19.945}, "sites": [["Sr", "2c", 0, 0, 0.2465], ["Sr", "2d", "1/3", "2/3", 0.0676], ["Sr", "2d", "1/3", "2/3", 0.6183], ["N", "1a", 0, 0, 0], ["N", "2d", "1/3", "2/3", 0.3142], ["H", "2d", "1/3", "2/3", 0.8429], ["Br", "1b", 0, 0, 0.5]], "relaxed_in": "r²SCAN", "starting_structure": "a calculated one, made by putting other elements into a structure from the Materials Project or the Crystallography Open Database and relaxing it with the learned potential PET-OMat"}, "ground_state": {"method": "r²SCAN", "program": "our DFT code", "energy_above_hull_meV_per_atom": 4, "magnetic_order": "none"}, "run_times": {"this_property": ["Our DFT code, r²SCAN single point with Bader charges (12 atoms, 200 k-points): 18 s on 4 vCPUs (Intel Xeon)."]}}